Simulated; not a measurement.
{"formula": "CrFe4Rh5", "space_group": "P4/mmm", "property": "magnetocrystalline anisotropy and orbital moments", "method": {"name": "r²SCAN with spin–orbit coupling, in the projected form, by second variation, summed by tetrahedra", "program": "dft", "known_error": "On 20 ferromagnetic metals in our tests, given their measured structures and orders, it had the measured easy direction for 16 and the anisotropy constant within a factor of two for 10, but another order can reverse its sign. r²SCAN has no unique form for spins that can tilt. On 60 random magnets with small cells, in the DFT code but with smearing, older PAW data and coarser k-meshes, the spin–orbit part in its multicollinear form, which we trust less, differed from the projected form's by a median of 21%, and had the other sign for 6. In the projected form, second variation came within 10% of self-consistent runs for 56 of the 58 of those that had both."}, "notes": ["These values belong to the calculated collinear order, which may well not be the real one, and another order would have others.", "The anisotropy field is 2K/M, the magnetic hardness is √(K/μ₀M²), and the bound on the energy product is for a coercivity as large as that field.", "The anisotropy is for 0 K, and includes the dipolar energy. We haven't tested the orbital moments against measurements.", "An element's sites are numbered as they come in the structure.", "The remaining notes are on the crystal's structure and ground state.", "r²SCAN puts the magnetic metals Cr, Fe and Co too low in energy beside many of their compounds, so one that has been made can seem unstable, most of all where that element is among its competing phases.", "r²SCAN can give a metal moments that are too large, or that the real one lacks, and can choose the wrong order."], "caution": "Some of these results are doubtful; see the notes after them.", "structure": {"cell": {"a": 2.991, "c": 15.102}, "sites": [["Cr", "1a", 0, 0, 0], ["Fe", "2g", 0, 0, 0.2008], ["Fe", "2g", 0, 0, 0.4005], ["Rh", "1d", 0.5, 0.5, 0.5], ["Rh", "2h", 0.5, 0.5, 0.1037], ["Rh", "2h", 0.5, 0.5, 0.3016]], "relaxed_in": "r²SCAN", "starting_structure": "a calculated one from the Alexandria database"}, "values": {"anisotropy_constant_MJ_per_m3": 0.097, "anisotropy_energy_meV_per_magnetic_atom": 0.016, "easy_axis": "c", "direction_is_clear_of_the_k_point_error": true, "anisotropy_field_T": 0.13, "magnetic_hardness_parameter": 0.19, "bound_on_the_energy_product_kJ_per_m3": 180, "spin_magnetisation_T": 1.84, "orbital_moments_μB": {"spins along c": {"Cr": 0.0, "Fe1": 0.061, "Fe2": 0.067, "Rh1": 0.067, "Rh2": 0.035, "Rh3": 0.069}, "spins along [110]": {"Cr": 0.011, "Fe1": 0.064, "Fe2": 0.068, "Rh1": 0.067, "Rh2": 0.038, "Rh3": 0.068}}}, "ground_state": {"method": "r²SCAN", "program": "dft", "energy_above_hull_meV_per_atom": 28, "magnetic_order": "ferromagnetic"}, "notes_on_the_results": {"notes": ["Spin–orbit coupling is added to the collinear state by second variation. In r²SCAN the spin moments within atomic spheres are Cr 2.88, Fe1 3.47, Fe2 3.45, Rh1 1.11, Rh2 0.79, Rh3 1.13 μB. The magnetic atoms are taken to be those of Cr, Fe1 and Fe2.", "The easy axis is c. Spins at right angles to it, along [110], cost 0.0164 meV per magnetic atom more, so K = 0.097 MJ/m³, to within about 0.040 from the k-points and how they are summed.", "In meV per magnetic atom, the energy along [110] less that along c is made of +0.0053 from spin–orbit coupling in second variation with smearing, +0.0135 from removing the smearing and −0.0025 from the dipolar fields between the atoms (without a sample's shape). Half the change in each element's spin–orbit energy is Cr +0.0113, Fe −0.0163, Rh +0.0096. That splits what two elements cause together equally between them, and would add up to the first part if second order were exact. The shares leave out what removing the smearing adds, so they are at best a rough guide to which element causes the anisotropy.", "Orbital moments are means over a site's atoms, projected on orthogonalised (Löwdin) atomic orbitals, in second variation, and positive where parallel to the atom's spin.", "The elements' parts nearly cancel, so second variation may be far off a self-consistent result.", "The dipolar part is summed over the spin density of the run without spin–orbit coupling. It leaves out each atom's field on itself, taking an atom to be all the points that lie nearest to it. With touching spheres as the atoms, it would be −0.0026 meV per magnetic atom, in place of −0.0025.", "In its projected form, r²SCAN sees the spin density only along the direction that is being tested, so a tilt of the spins away from that direction has no exchange field.", "The finest k-mesh has 13,689 points. The directions' energies are summed on it by tetrahedra, which have no smearing but converge more slowly with the k-mesh. The density, the spin and orbital moments and the elements' shares have a Gaussian smearing of 0.1 eV. The PAW data and the cutoff, of 561 eV, are the defaults of the DFT code.", "The remaining notes are on the crystal's structure and ground state.", "The ground state leaves out spin–orbit coupling, which is strong on Rh, and can change or remove the moments, and with them the order and any gap."]}, "run_times": {"this_property": ["r²SCAN single point (10 atoms, 507 k-points, spin-polarised): 48 s on 4 vCPUs (Intel Xeon).", "NumPy and SciPy, dipolar sum over the spin density: 9 s on 4 vCPUs (Intel Xeon).", "r²SCAN single point with force-theorem magnetic anisotropy, continued from the converged state, 2 runs (10 atoms, 507 k-points, spin-polarised): 14 min (4,056-point k-mesh for the non-self-consistent bands) and 32 min (13,689-point k-mesh for the non-self-consistent bands) on 4 vCPUs (Intel Xeon).", "Together these used 3.1 vCPU-hours."]}}